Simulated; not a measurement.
{"formula": "AgCr2S4", "space_group": "P2/m", "property": "band gap", "method": {"name": "HSE06, without phonons or spin–orbit coupling", "program": "dft", "known_error": "In our tests HSE06 left no gap in two magnets that are measured to have one of about 1 eV or more."}, "notes": ["The calculation keeps the crystal's symmetry, so it could miss a gap that needs orbitals or charges to order, or atoms to pair.", "The remaining notes are on the crystal's structure and ground state.", "Without a U, r²SCAN can turn an insulating sulfide or selenide with moments into a metal, as r²SCAN did GaV₄S₈ in our tests, though most such metals had no gap in HSE06 either.", "r²SCAN can give a metal moments that are too large, or that the real one lacks, and can choose the wrong order."], "caution": "The crystal's structure or ground state is in some doubt; see the notes after the results.", "structure": {"cell": {"a": 5.944, "b": 3.475, "c": 6.305, "beta": 93.87}, "sites": [["Ag", "1a", 0, 0, 0], ["Cr", "1c", 0, 0, 0.5], ["Cr", "1h", 0.5, 0.5, 0.5], ["S", "2m", 0.323, 0, 0.2915], ["S", "2n", 0.1811, 0.5, 0.7144]], "relaxed_in": "r²SCAN", "starting_structure": "a calculated one from the Materials Project"}, "values": {"band_gap_eV": 0.0}, "ground_state": {"method": "r²SCAN", "program": "dft", "energy_above_hull_meV_per_atom": 60, "band_gap_eV": 0.0, "magnetic_order": "ferromagnetic"}, "notes_on_the_results": {"notes": ["Neither spin has a gap at the Fermi level in HSE06.", "The remaining notes are on the crystal's structure and ground state.", "Another structure of this formula, one from the Materials Project in space group Fd-3m, lies 55 meV per atom below the crystal."]}, "run_times": {"this_property": ["HSE06 single point with band energies, 2 runs (7 atoms, 120 k-points, bands at 12 k-points, spin-polarised): 56 to 57 s each on 16 vCPUs (Intel Xeon).", "PBEsol+U single point, 6 runs (7 atoms, 30 k-points, spin-polarised): 5 to 9 s each on 4 vCPUs (Intel Xeon), summing to 46 s.", "PBEsol+U search for the lowest filling of the orbitals (7 atoms, 30 k-points, spin-polarised, light settings): 6 s on 4 vCPUs (Intel Xeon).", "Together these used 34 vCPU-minutes."]}}